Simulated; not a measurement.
{"formula": "W2Si", "space_group": "I4/mcm", "property": "Bader charges", "method": {"name": "r²SCAN, with Bader's analysis of the density", "program": "our DFT code", "known_error": "In our tests on over 100 crystals, our DFT code's and VASP's mean charges of an element differed by 0.01 e in the median, and by about 0.3 e at most, in perchlorates, where our DFT code's match a calculation with all the electrons."}, "notes": ["A Bader charge is not an oxidation state: in a salt it's usually smaller, and in an alloy it also counts how the atoms share the space.", "Our own script averages the atoms' charges, and gives any maximum of the density on a bond between two like atoms of a non-metal or metalloid to those atoms.", "Electrons between the atoms, as in an electride, count as an atom's unless the density has a maximum there.", "The values leave out spin–orbit coupling."], "values": {"mean_charges_e": {"W": 0.35, "Si": -0.69}, "mean_basin_volumes_Å3": {"W": 15.3, "Si": 12.6}}, "structure": {"cell": {"a": 5.944, "c": 4.895}, "sites": [["W", "8h", 0.1594, 0.6594, 0], ["Si", "4a", 0, 0, 0.25]], "relaxed_in": "r²SCAN", "starting_structure": "a calculated one from the Open Quantum Materials Database"}, "ground_state": {"method": "r²SCAN", "program": "our DFT code", "energy_above_hull_meV_per_atom": 21, "magnetic_order": "none"}, "notes_on_the_results": {"notes": ["The remaining notes are on the crystal's structure and ground state.", "Another structure of this formula, one from OQMD in space group Fddd, lies 21 meV per atom below the crystal."]}, "run_times": {"this_property": ["Our DFT code, r²SCAN single point with Bader charges (6 atoms, 10×10×10 k-mesh): 26 s on 4 vCPUs (AMD EPYC)."]}}